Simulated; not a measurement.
{"formula": "Ce8Re13B12", "space_group": "R-3m", "property": "relaxed structure and formation energy", "method": {"name": "r²SCAN", "program": "dft", "known_error": "On alloys and other crystals with few anions or none in our tests, it missed measured formation enthalpies by 0.05 eV per atom and volumes by 1.5% on average. Its competing phases and elements may have used any of our builds. Put on one zero, their energies agreed within 0.13 meV per atom in nine of ten, but about one magnetic run in fifty ended in another state."}, "notes": ["A learned potential took the relaxation's first steps, and DFT finished it. No distortion of lower symmetry was looked for, except any that an order of spins or orbitals brings, so the crystal may be unstable against one.", "The values with spin–orbit coupling rest on a further run, with no atom moved. All the others leave it out.", "The hull is built from a list of measured and predicted phases of these elements, in the same method. Most of those were relaxed by a learned potential and then loosely by DFT, which in a few left the potential's cell as it was.", "In our tests the cohesive energies of 22 transition metals missed by 0.4 eV per atom on average, and a compound carries its elements' errors in proportion.", "The states at the Fermi level are averaged over about 0.1 eV.", "A label such as Ce1 counts that element's sites, in the structure's order.", "The formation energy is relative to fcc Ce, hcp Re and α-rhombohedral B.", "Our list of phases has no other structure of this formula, so none was compared.", "r²SCAN leaves the 4f electron of trivalent Ce at the Fermi level, which can make an insulator a metal. A partly filled 4f shell has several states in r²SCAN, and a calculation can end in one that is up to 0.1 eV per atom above the lowest."], "structure": {"cell": {"a": 10.64, "c": 14.463}, "sites": [["Ce", "6c", 0, 0, 0.3526], ["Ce", "18h", 0.1675, 0.8325, 0.015], ["Re", "3a", 0, 0, 0], ["Re", "18h", 0.0843, 0.9157, 0.8404], ["Re", "18h", 0.1573, 0.8427, 0.2478], ["B", "18g", 0.172, 0, 0.5], ["B", "18g", 0.3474, 0, 0.5]], "relaxed_in": "r²SCAN", "before_relaxation": {"source": "a calculated one from the Materials Project", "space_group": "R-3m", "cell": {"a": 10.656, "c": 14.583}, "sites": [["Ce", "6c", 0, 0, 0.3553], ["Ce", "18h", 0.1662, 0.8338, 0.0178], ["Re", "3a", 0, 0, 0], ["Re", "18h", 0.0843, 0.9157, 0.8382], ["Re", "18h", 0.1574, 0.8426, 0.2479], ["B", "18g", 0.1715, 0, 0.5], ["B", "18g", 0.3472, 0, 0.5]]}}, "values": {"formation_energy_eV_per_atom": -0.42, "energy_above_hull_meV_per_atom": 0, "cohesive_energy_eV_per_atom": 6.61, "band_gap_eV": 0.0, "states_at_fermi_level_per_eV_per_atom": 0.86, "unenhanced_sommerfeld_coefficient_mJ_per_K2_per_mol_of_atoms": 2.03, "density_g_per_cm3": 12.9, "volume_Å3_per_atom": 14.32, "magnetic_order": "none", "formation_energy_with_spin_orbit_eV_per_atom": -0.413, "band_gap_with_spin_orbit_eV": 0.0, "states_at_fermi_level_with_spin_orbit_per_eV_per_atom": 0.91, "dimensions_of_bonding": 3, "is_polar": false, "nearest_neighbours_Å": {"B–B": 1.83, "Re–B": 2.19, "Re–Re": 2.5, "Ce–B": 2.8}, "neighbours": {"Ce1": "6 B at 2.81 Å, 3 Ce at 3.06 Å and 9 Re (3 at 3.19, 3 at 3.27 and 3 at 3.38 Å)", "Ce2": "6 B (2 at 2.80, 2 at 2.87 and 2 at 3.09 Å), 10 Re at 2.95 to 3.39 Å and 3 Ce (1 at 3.06 and 2 at 3.12 Å)", "Re1": "6 Re at 2.78 Å and 6 Ce at 3.09 Å [icosahedron]", "Re2": "2 B at 2.23 Å (94° apart), 6 Re at 2.69 to 3.04 Å and 5 Ce at 2.95 to 3.39 Å", "Re3": "4 B (2 at 2.19 and 2 at 2.23 Å), 3 Re (1 at 2.50 and 2 at 2.82 Å) and 7 Ce at 3.27 to 3.38 Å", "B1": "3 B (2 at 1.83 and 1 at 1.87 Å), 2 Re at 2.23 Å and 4 Ce (2 at 2.80 and 2 at 2.81 Å)", "B2": "1 B at 1.87 Å, 4 Re (2 at 2.19 and 2 at 2.23 Å) and 4 Ce (2 at 2.87 and 2 at 3.09 Å)"}, "lowest_mixture_of_other_formulas": [{"formula": "Ce2Re3B6", "space_group": "C2/c", "share_of_atoms": 0.667, "formation_energy_eV_per_atom": -0.558, "structure_is_from": "the Materials Project"}, {"formula": "CeRe2", "space_group": "Cmcm", "share_of_atoms": 0.318, "formation_energy_eV_per_atom": -0.068, "structure_is_by_analogy": true}, {"formula": "Ce", "share_of_atoms": 0.015}], "energy_above_that_mixture_meV_per_atom": -27}, "notes_on_the_results": {"notes": ["The relaxed crystal is itself among the listed phases, one from the Materials Project, and the Materials Project or the COD lists a sample in its space group.", "No lower state came from starting with parallel or opposed spins."]}, "run_times": {"relaxation_and_ground_state": ["The learned potential PET-MAD, first guess at the structure, which DFT may not use (33 atoms): 10 s on 4 vCPUs (AMD EPYC).", "r²SCAN single point (33 atoms, 3×3×3 k-mesh, spin-polarised): 43 s on 4 vCPUs (AMD EPYC).", "r²SCAN single point, 20 runs: from 10 s (33 atoms, 80 k-points, light settings) to 57 s (66 atoms, 50 k-points, spin-polarised, light settings) on 16 vCPUs (AMD EPYC), summing to 8.8 min.", "r²SCAN relaxation (33 atoms, 108 k-points, 8 steps): 28 s on 16 vCPUs (AMD EPYC).", "r²SCAN single point with band energies (33 atoms, 108 k-points, bands at 69 k-points): 35 s on 16 vCPUs (AMD EPYC).", "r²SCAN single point with density of states (33 atoms, 50 k-points, 400-point k-mesh for the density of states): 24 s on 16 vCPUs (AMD EPYC).", "r²SCAN+SOC single point with density of states (33 atoms, 50 k-points, 400-point k-mesh for the density of states): 62 s on 16 vCPUs (AMD EPYC).", "Together these used 3.1 vCPU-hours."]}}